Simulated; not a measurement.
{"formula": "Ba3Au2In4", "space_group": "C2/m", "property": "surface energy and work function", "of": {"face": "(2 0 -1)", "terminations": ["Au, with Ba at 0.42 Å beneath it as cut", "Ba, with In at 0.37 Å beneath it as cut"]}, "method": {"name": "r²SCAN on a slab", "program": "dft", "known_error": "In our r²SCAN tests, work functions were 0.2 eV too low on average and up to 0.7 (37 faces of 16 crystals), and five elements' mean surface energies within 21% of measurement; compounds' are untested."}, "notes": ["The surface stress is rough: in our test on one face of a metal, it went from 0.8 to 1.9 N/m with the mesh and the thickness.", "The slab's two sides differ, so its energy and stress are their means, and any pair of numbers is in the order of the terminations.", "The slab is bare and stoichiometric. A learned potential (PET-OMat) chose its cut and starting positions, from which r²SCAN relaxed it, with its middle held. A reconstruction may have been missed, and no other thickness was tried.", "The values leave out spin–orbit coupling."], "caution": "Some of these results are doubtful; see the notes after them.", "values": {"mean_surface_energy_J_per_m2": 0.67, "work_function_eV": [2.64, 2.89], "mean_tensile_surface_stress_averaged_over_directions_N_per_m": 0.1, "outer_atoms_move_out_from_slab_middle_A": [{"Au": -0.29}, {"Ba": -0.07}]}, "structure": {"cell": {"a": 12.435, "b": 4.909, "c": 9.842, "beta": 111.12}, "sites": [["Ba", "2a", 0, 0, 0], ["Ba", "4i", 0.3137, 0, 0.3625], ["Au", "4i", 0.4017, 0, 0.7329], ["In", "4i", 0.0122, 0, 0.3509], ["In", "4i", 0.2525, 0, 0.9129]], "relaxed_in": "r²SCAN", "starting_structure": "a calculated one from the Alexandria database", "slab": {"atoms": 27, "thickness_A": 17.9, "surface_cell": {"a": 4.91, "b": 9.87, "gamma": 75.6}}}, "ground_state": {"method": "r²SCAN", "program": "dft", "energy_above_hull_meV_per_atom": 36, "magnetic_order": "none"}, "notes_on_the_results": {"notes": ["The cut breaks 12.8 Ba–In (3.40 to 3.79 Å), 8.5 Ba–Au (3.41 to 3.97 Å) and 6.4 Au–In (2.91 to 2.99 Å) bonds per nm², for the two new faces together.", "Another cut of this face, which the learned potential puts about as low or lower, wasn't calculated to the end or failed a check."]}, "run_times": {"this_property": ["The learned potential PET-OMat, first guess at the structure, which DFT may not use (9 atoms): 10 s on 4 vCPUs (AMD EPYC).", "The learned potential PET-OMat, screening and relaxations of candidate slabs, 3 runs (at most 112 atoms): from 83 s (1 face) to 4.5 min (15 faces) on 16 vCPUs (AMD EPYC), summing to 7.8 min.", "r²SCAN relaxation in a fixed cell, 7 runs (cell with vacuum): from 47 s (18 atoms, 64 k-points, 8 steps) to 6.5 min (54 atoms, 16 k-points, 11 steps) on 16 vCPUs, summing to 21 min.", "r²SCAN single point, 12 runs: from 42 s (18 atoms, 121 k-points, cell with vacuum) to 3.1 min (54 atoms, 36 k-points, cell with vacuum) on 16 vCPUs, summing to 18 min.", "Together these used 13 vCPU-hours.", "These runs were for 7 cuts of its faces together."]}}